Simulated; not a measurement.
{"formula": "LaYO2(O2)", "space_group": "Cm", "property": "band gap under pressure", "method": {"name": "r²SCAN, from cells of slightly less and more volume with the shape and atoms relaxed, at 0 K", "program": "dft", "known_error": "In our tests of r²SCAN on nine mostly stiff crystals without moments, the gap's dE/d ln V was on average 1.0 eV from the measured one and its dE/dP 7 meV per GPa, though a soft crystal's error per GPa can be many times that."}, "notes": ["The remaining notes are on the crystal's structure and ground state.", "The gap in r²SCAN is typically 20 to 30% too narrow, by our tests."], "structure": {"cell": {"a": 6.66, "b": 3.981, "c": 6.462, "beta": 98.01}, "sites": [["La", "2a", 0, 0, 0], ["Y", "2a", 0.398, 0, 0.4614], ["O", "2a", 0.0522, 0, 0.387], ["O", "2a", 0.3546, 0, 0.1062], ["O", "2a", 0.624, 0, 0.7869], ["O", "2a", 0.7826, 0, 0.6462]], "relaxed_in": "r²SCAN", "starting_structure": "a calculated one from the Alexandria database"}, "values": {"gap_slope_with_pressure_meV_per_GPa": 19.8, "gap_slope_with_log_volume_eV": -2.78, "least_direct_gap_slope_with_log_volume_eV": -3.12, "hydrostatic_bulk_modulus_GPa": 140}, "ground_state": {"method": "r²SCAN", "program": "dft", "energy_above_hull_meV_per_atom": 28, "band_gap_eV": 4.11, "magnetic_order": "none"}, "notes_on_the_results": {"notes": ["With 2% less and more volume (steps of 0.02 in ln V), and the shape and atoms relaxed, the pressure changes by +2.93 and −2.69 GPa, which is a bulk modulus of 140 GPa. Each 1% of volume changes a by 0.35%, b by 0.26% and c by 0.40%, and the angles too.", "The r²SCAN gap changes by +56 meV when squeezed and by −56 meV when stretched, so dE/d ln V is −2.78 eV and dE/dP is 19.8 meV per GPa.", "The least direct gap changes by +62 meV when squeezed and by −62 meV when stretched, so its dE/d ln V is −3.12 eV and its dE/dP is 22.2 meV per GPa."]}, "run_times": {"this_property": ["r²SCAN relaxation in a fixed cell, 7 runs (6 atoms, 500 k-points): from 8 s (3 steps) to 14 s (5 steps) on 16 vCPUs (AMD EPYC), summing to 83 s.", "r²SCAN single point with band energies, 3 runs (6 atoms, 108 k-points, bands at 89 k-points): 8 to 9 s each on 4 vCPUs (AMD EPYC), summing to 26 s.", "Together these used 24 vCPU-minutes."]}}